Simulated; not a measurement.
{"formula": "SrScIn", "space_group": "P4/nmm", "property": "orbital make-up of the electronic states", "method": {"name": "r²SCAN, with Löwdin's projections of the states", "program": "our DFT code", "known_error": "In our tests on 61 crystals, our DFT code and VASP agreed within 0.05 eV on a centre and 1 point on a share nine times in ten, but another choice of orbitals often changes a share by 10 to 60% of itself, and typically moves a centre by 0.1 eV, or by 0.3 for an early metal's d and 0.7 for a metal's p."}, "notes": ["Our DFT code projects the states on free atoms' orbitals, made orthogonal by Löwdin's method, and our own script averages over energy, so counts and shares are approximate.", "A shell's centre is the mean energy of the middle 80% of its filled states, over all its element's atoms, and its marks are the means around their 10% and 90% points. Its count includes its share of the bonds, so a formally empty shell has one too.", "Energies are from the Fermi level, and states are counted down to −17 eV. A shell may have gaps between its marks, so its centre is a mean and needn't be a level. Weight in a distant band can pull a mark far out, and the centre too.", "Densities of states are of both spins, and are converged to about 5%, except beside narrow peaks and in dips. Those at the Fermi level are averaged over about 0.1 eV, so beside a steep edge they take in its tail.", "The rest of the states lies in shells that aren't named, such as most elements' outer s, or in no orbital, as between the atoms. Most metals' empty p shells aren't projected on, so their neighbours' counts and shares take in part of that weight.", "The empty d shell of Sr is projected on for the shares, and not for the counts.", "The d shells of Sr and Sc are wide enough to take in part of the neighbours' states, so their weight in the filled states and at the Fermi level can be too high.", "These states are calculated without spin–orbit coupling, which would split In 5p."], "caution": "The crystal's structure or ground state is in some doubt; see the notes after the results.", "values": {"filled_shells": {"Sc 3d": {"electrons_per_atom": 1.7, "centre_eV": -1.0, "lower_mark_eV": -3.6, "upper_mark_eV": -0.3}, "In 5s": {"electrons_per_atom": 1.4, "centre_eV": -5.33, "lower_mark_eV": -6.1, "upper_mark_eV": -3.8}, "In 5p": {"electrons_per_atom": 3.4, "centre_eV": -1.08, "lower_mark_eV": -2.3, "upper_mark_eV": -0.3}}, "states_at_the_fermi_level_per_eV_per_atom": 0.13, "mean_states_per_eV_per_atom_in_ranges_from_the_fermi_level": {"−1.5 to 0 eV": 0.91, "−0.3 to 0 eV": 0.64, "0 to 0.3 eV": 0.22, "0 to 1.5 eV": 0.9}, "shares_at_the_fermi_level_percent": {"In 5p": 44, "Sc 3d": 34, "Sr 4d": 13, "the rest": 9}, "states_at_the_fermi_level_per_eV_per_atom_of_its_element": {"Sr 4d": 0.05, "Sc 3d": 0.13, "In 5s": 0.001, "In 5p": 0.17}}, "structure": {"origin_choice": 2, "cell": {"a": 5.038, "c": 7.657}, "sites": [["Sr", "2c", 0.25, 0.25, 0.3495], ["Sc", "2a", 0.75, 0.25, 0], ["In", "2c", 0.25, 0.25, 0.7951]], "relaxed_in": "r²SCAN", "starting_structure": "a calculated one from the Alexandria database"}, "ground_state": {"method": "r²SCAN", "program": "our DFT code", "energy_above_hull_meV_per_atom": 21, "magnetic_order": "none"}, "notes_on_the_results": {"notes": ["Within 1.5 eV of the Fermi level the density of states, per eV and atom and averaged over about 0.1 eV, is highest (2.19) at −0.55 eV. It stays above half of that from −0.78 to −0.38 eV. Within 1.5 eV of the Fermi level it is lowest (0.094) at +0.05 eV.", "The remaining notes are on the crystal's structure and ground state.", "The ground state's bands, in r²SCAN, touch or overlap only slightly, and that functional can close a real gap."]}, "run_times": {"this_property": ["Our DFT code, r²SCAN single point with density of states, 2 runs (6 atoms, 245 k-points, 1,521-point k-mesh for the density of states): 30 s each on 4 vCPUs (AMD EPYC).", "Of these, the runs added for the analysis of the shells (methods run: r²SCAN) used 2.0 vCPU-minutes.", "Of these, the runs added for the analysis of the Fermi level (methods run: r²SCAN) used 2.0 vCPU-minutes.", "A calculation may also rest on runs that weren't added for it."]}}